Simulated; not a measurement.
{"formula": "Ca4Sb2O", "space_group": "I4/mmm", "property": "point defect", "of": {"defect": "Fe on Ca's site", "site": ["Ca", "4c", 0, 0.5, 0]}, "method": {"name": "r²SCAN+rVV10 supercell at one k-point, searched from several starting structures in PBEsol, relaxed in VASP, given its energies by single points in our DFT code, corrected for its size, and set against HSE06's band edges", "program": "VASP 6.6.1 for the supercells' structures, with our DFT code for their energies, our DFT code for the band edges and the permittivity, and pydefect 0.10.1 for the correction", "known_error": "Twenty-nine levels of Ti to Cu, nearly all in tetrahedral semiconductors, were 0.2 eV from measured ones on average, but both in gaps of over 3.5 eV were 0.8 too high; formation energies were 0.5 eV off for Schottky and Frenkel pairs, nearly all in halides, and a like calculation of neutral oxygen vacancies was 0.8 eV off. All those tests but the oxygen vacancies' had VASP's energies for the supercells, and not our DFT code's. The cells weren't relaxed again in our DFT code, which would usually change the energies only slightly. A capture's relaxation and emission peak are more sensitive to that."}, "notes": ["Charges from +4 to −2 were calculated, in a supercell of 49 atoms whose images lie 10.4 Å apart. There, at one mean-value k-point, away from Γ, VASP relaxed 35 defect structures with PBEsol, and then, with r²SCAN+rVV10, the best at each charge that the defect held. A relaxation stops, often at its first step in the second functional, once it is predicted to gain under 4 meV more in the first or 8 meV in the second, and that gain is counted. One that runs out of steps may have up to 50 meV left. The size correction (after Kumagai and Oba) uses a static permittivity of 17 to 33 by axis. Of two sites it is on the one that is lowest at a charge of 0, by 1.04 eV in PBEsol. Its other charges were started only there, and on another site its levels may differ.", "Where Fe has a partly filled d or f shell, its levels are less sure, since r²SCAN misplaces such a shell.", "O₂ is taken as no richer than at 1000 K and 1 bar, and all else is at 0 K.", "An electron that might trap itself beside it wasn't sought. Only the nearest neighbours are listed, so longer bonds may be left out.", "The remaining notes are on the crystal's structure and ground state.", "The gap in r²SCAN+rVV10 is typically 20 to 30% too narrow, by our tests.", "With spin–orbit coupling a gap in r²SCAN+rVV10 is usually too narrow, so it needn't be nearer the real one than the gap without."], "caution": "Some of these results are doubtful; see the notes after them.", "values": {"host_band_gap_eV": 1.54, "stable_charges": [0, -1], "transition_levels": [{"charges": "0/-1", "above_valence_band_eV": 1.26, "below_conduction_band_eV": 0.28}], "formation_energy_with_fermi_level_at_valence_band_top_eV": {"+1": 1.49, "0": 1.41, "-1": 2.67}, "formation_energy_with_fermi_level_in_mid_gap_eV": 1.41, "growth_for_these_energies": {"favours_the_defect": "most", "chemical_potentials_from_elements_at_0_K_eV": {"Fe": 0.0, "Ca": -2.2}, "in_equilibrium_with": ["elemental Fe", "elemental Sb", "solid CaO from the Materials Project"]}, "unpaired_electrons": {"0": 4, "-1": 3}, "capture_of_a_carrier": {"charge_before": -1, "captures": "hole", "zero_phonon_line_eV": 1.26, "relaxation_energy_eV": 0.42, "mean_phonon_energy_meV": 34, "huang_rhys_factor": null, "classical_barrier_to_nonradiative_capture_eV": null, "emission_peak_if_radiative_eV": 0.84, "emission_width_at_300_K_eV": 0.37}}, "structure": {"cell": {"a": 4.668, "c": 16.212}, "sites": [["Ca", "4c", 0, 0.5, 0], ["Ca", "4e", 0, 0, 0.1651], ["Sb", "4e", 0, 0, 0.3607], ["O", "2a", 0, 0, 0]], "relaxed_in": "r²SCAN+rVV10", "starting_structure": "a measured one from the Crystallography Open Database"}, "ground_state": {"method": "r²SCAN+rVV10", "program": "our DFT code", "energy_above_hull_meV_per_atom": 0, "magnetic_order": "none"}, "notes_on_the_results": {"notes": ["Aligned by the mean electrostatic potential, HSE06's valence-band top lies 0.18 eV below r²SCAN+rVV10's, and its conduction-band bottom 0.15 eV above r²SCAN+rVV10's, whose gap is 1.21 eV with the supercell's settings. These values leave out spin–orbit coupling, which narrows the ground state's gap by 0.18 eV. Unless it is said below, a deep level stays put while those edges move, so its depth changes by that edge's shift.", "The formation energies and levels are from single points in our DFT code with r²SCAN+rVV10, at the same k-point, on the structures that VASP relaxed: the perfect cell's and the defect's at charges of +4, +2, +1, 0, −1 and −2. The elements' energies are our DFT code's too, as the chemical potentials are. The structures, the spins, the orbitals that decide which states count and the relaxation that follows a capture are VASP's. So are r²SCAN's own gap and band edges above.", "No positive state was found to be stable in the gap (though the crossing (+1/0) lies only 0.08 eV inside the valence band).", "At a charge of 0, with four unpaired electrons and 93% of the atoms' spin on one Fe, it has 2 O at 2.03 Å and 4 Sb at 3.28 Å, where Ca had 2 O at 2.33 Å and 4 Sb at 3.25 Å. At a charge of −1, with three unpaired electrons and 97% of the atoms' spin on one Fe, it has 2 O at 2.26 Å and 4 Sb at 3.27 Å, where Ca had 2 O at 2.33 Å and 4 Sb at 3.25 Å.", "At a charge of −1 the defect can capture a hole from the valence-band top, which frees 1.26 eV. The atoms then move, by 1.7 amu^½ Å in mass-weighted distance, and give 0.42 eV to phonons, so the emission peaks at 0.84 eV. Of that relaxation, 0.15 eV is the correction for the cell's size, mostly for the ions' polarisation beyond it. The motion and its forces are only those within the cell. By the forces that set off that motion, the phonons' mean energy is 34 meV. That makes the band 0.28 eV wide at half its height in the cold, and 0.37 eV at 300 K. The classical barrier to capture and the Huang–Rhys factor are too sensitive to the small forces that were left on the initial structure to be given. Any error in HSE06's gap passes into these energies. Stiff modes rule the phonons' mean energy, so a Huang–Rhys factor made from it would be a lower bound. This isn't the light of a transition within Fe's own d or f shells, which wasn't calculated. In our tests in GaN, this method's emission peaks were 0.15 to 0.9 eV too low.", "With the Fermi level at the valence-band top, the formation energy is 5.03 eV at a charge of +4, 3.78 eV at +2 and 6.49 eV at −2. By these runs those charges are never stable, and in a larger cell the defect may not keep them."]}, "run_times": {"this_property": ["Our DFT code, r²SCAN single point, 2 runs (7 atoms): 6 s (75 k-points) and 7 s (243 k-points) on 4 vCPUs (Intel Xeon Platinum 8488C).", "Our DFT code, r²SCAN single point with band energies, 5 runs (7 atoms, 75 k-points): from 4 s (bands at 5 k-points) to 8 s (bands at 55 k-points) on 4 vCPUs, summing to 29 s.", "Our DFT code, HSE06 single point with band energies (7 atoms, 147 k-points, bands at 2 k-points): 58 s on 16 vCPUs (AMD EPYC).", "Our DFT code, r²SCAN single point with band energies (7 atoms, 147 k-points, bands at 4 k-points): 7 s on 4 vCPUs (AMD EPYC).", "Our DFT code, r²SCAN DFPT Γ-point phonons, permittivity and Born charges with their ground state (7 atoms, 100 k-points, 600-point k-mesh for the density and further k-points of its own for the field's response): 37 s on 16 vCPUs (AMD EPYC).", "pydefect, finite-size charge corrections, 40 runs: 2 to 3 s each on 4 vCPUs (AMD EPYC), summing to 93 s.", "Our DFT code, r²SCAN+rVV10 single point, 7 runs (49 atoms, 1 k-point): from 50 s to 2.1 min (spin-polarised, charged cell) on 4 vCPUs (Intel Xeon), summing to 9.7 min.", "Our DFT code, r²SCAN+rVV10 single point with band energies (7 atoms, 147 k-points, bands at 4 k-points): 13 s on 4 vCPUs (Intel Xeon).", "Its runs, timed or not, include those on the perfect crystal, and any on an element, but not those behind its hull of competing phases."]}}